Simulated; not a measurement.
{"formula": "Sc2AsTe", "space_group": "R-3m", "property": "phonon-limited electrical resistivity", "method": {"name": "Harmonic phonons and their coupling to the electrons by linear response in r²SCAN, without spin–orbit coupling, and then the Boltzmann equation, whose result our own script scales to the converged plasma energy", "program": "dft", "known_error": "In our tests it gave 0.35 to 1.6 times the measured resistivities of 37 compounds, and typically 0.85 times."}, "notes": ["The mesh of phonons stands for a supercell 11 Å wide. The electrons' smearing of 0.4 eV, with which the phonons were calculated, can hide a weak charge-density wave. For the sums over the Fermi surface, the phonons and their coupling were interpolated onto a much denser mesh.", "The resistivity that is given without an axis is the inverse of the conductivity's mean over directions, the mean free path is a mean too, and the plasma energy a root mean square.", "In our tests on 20 superconductors, λ in r²SCAN was typically 1.5 times the value inferred from experiment."], "caution": "Some of these results are doubtful; see the notes after them.", "structure": {"cell": {"a": 3.982, "c": 20.041}, "sites": [["Sc", "6c", 0, 0, 0.2621], ["As", "3a", 0, 0, 0], ["Te", "3b", 0, 0, 0.5]], "relaxed_in": "r²SCAN", "starting_structure": "a calculated one from the Alexandria database"}, "values": {"resistivity_300K_microohm_cm": 24, "resistivity_by_axis_300K_microohm_cm": {"a": 20, "c": 47}, "resistivity_rise_300K_percent_per_K": 0.37, "resistivity_77K_microohm_cm": 3.2, "resistivity_of_8nm_wire_along_best_of_three_axes_300K_microohm_cm": 37, "current_weighted_mean_free_path_300K_nm": 7.7, "drude_lifetime_300K_fs": 14, "electronic_thermal_conductivity_by_wiedemann_franz_300K_W_per_m_K": 30, "plasma_energy_eV": 3.7, "plasma_energy_by_axis_eV": {"a": 4.2, "c": 2.6}, "root_mean_square_fermi_speed_1e6_m_per_s": 0.51, "states_of_both_spins_at_fermi_level_per_eV_per_atom": 0.48, "electron_phonon_coupling_lambda": 0.26, "transport_electron_phonon_coupling": 0.3, "phonon_energy_below_which_half_of_the_transport_coupling_lies_meV": 22, "phonon_energy_below_which_half_of_the_resistivity_at_77K_lies_meV": 17}, "ground_state": {"method": "r²SCAN", "program": "dft", "energy_above_hull_meV_per_atom": 38, "magnetic_order": "none"}, "notes_on_the_results": {"notes": ["In μΩ cm, the resistivity is 1207 times the transport coupling, λ_tr, over the square of the plasma energy in eV, times 0.94 for how fully 300 K excites the phonons, and times 0.98 for the rest: the current favours the states that scatter least, and the bands change within kT of the Fermi level. The rise with temperature and the value at 77 K are by Ziman's formula, which at 77 K lay 10 to 80% above the full Boltzmann equation in our tests.", "The wire is a square one along a, the best of three directions at right angles, whose walls scatter every electron diffusely. Wires in other directions may differ: in our two tests on cubic metals, they gave up to 7% more in NiAl, and about twice as much in ReO₃.", "The mean free path isn't scaled to the converged plasma energy, and its convergence with the mesh for the Fermi surface wasn't checked. With an eighth of the points on the mesh for the Fermi surface, the resistivity comes out 2% lower, and changes by up to 2% along single directions, and the wire's differs by 1%. The full mesh's density of states is within 3% of the converged one. The phonons' own mesh wasn't refined. At q = (0, 0, 1.5) and q = (0.5, 0, 0.5) in the reciprocal axes of the cell that is given, where a distortion would double the primitive cell, the phonons are merely interpolated, so an instability there could be missed.", "The remaining notes are on the crystal's structure and ground state.", "The crystal lies 38 meV per atom above another structure of this formula, one built by analogy with a form of Sc₂AsSe, in space group P6_3/mmc."]}, "run_times": {"this_property": ["r²SCAN single point (4 atoms, 108 k-points): 5 s on 4 vCPUs (Intel Xeon).", "r²SCAN relaxation (4 atoms, 500 k-points, 3 steps): 11 s on 4 vCPUs (Intel Xeon).", "r²SCAN relaxation (4 atoms, 2,704 k-points, 3 steps): 7 s on 16 vCPUs (Intel Xeon).", "r²SCAN DFPT electron–phonon coupling with its ground state, Boltzmann resistivity and Eliashberg equations (4 atoms, 432 k-points, 16-point q-mesh, 8,192-point fine k- and q-mesh): 14 min on 16 vCPUs (AMD EPYC).", "Together these used 3.8 vCPU-hours."]}}